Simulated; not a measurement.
{"formula": "Zr4CuZn", "space_group": "I422", "property": "plasma frequency and Fermi velocity", "method": {"name": "r²SCAN", "program": "The DFT code and BoltzTraP2 26.3.1", "known_error": "In our tests on 28 metals, its plasma frequencies missed the measured ones by 13% in the median and were mostly too high, most of all in the magnets Fe and FeSn, at 1.7 and 2.6 times the measured."}, "notes": ["BoltzTraP2 interpolated the bands from 430 irreducible k-points. The sums over the Fermi surface are at 300 K, without spin–orbit coupling. The plasma frequency is Drude's, unscreened. All electrons are taken to have one mean free path λ, which isn't calculated. Correlations that make electrons heavier are left out."], "values": {"plasma_frequency_eV": 3.04, "rms_fermi_velocity_1e5_m_per_s": 2.34, "resistivity_times_mean_free_path_1e-16_ohm_m2": 13.5, "lowest_plasma_frequency_eV": 2.57, "highest_plasma_frequency_eV": 3.25, "resistivity_times_mean_free_path_along_best_axis_1e-16_ohm_m2": 11.9, "resistivity_times_mean_free_path_along_worst_axis_1e-16_ohm_m2": 18.8}, "structure": {"cell": {"a": 6.939, "c": 4.862}, "sites": [["Zr", "8j", 0.3459, 0.8459, 0.25], ["Cu", "2a", 0, 0, 0], ["Zn", "2b", 0, 0, 0.5]], "relaxed_in": "r²SCAN", "starting_structure": "a calculated one from the Alexandria database"}, "ground_state": {"method": "r²SCAN", "program": "dft", "energy_above_hull_meV_per_atom": 18, "magnetic_order": "none"}, "notes_on_the_results": {"notes": ["The plasma frequency is 3.25 eV in the ab plane and 2.57 along c, with a root mean square of 3.04. On their own k-mesh, these sums have 1.26 states per eV and atom at the Fermi level.", "The resistivity times λ is 11.9 × 10⁻¹⁶ Ω m² in the ab plane and 18.8 along c, with a harmonic mean of 13.5.", "The remaining notes are on the crystal's structure and ground state.", "Another structure of this formula, one from OQMD in space group P4/mmm, lies 7 meV per atom below the crystal."]}, "run_times": {"this_property": ["r²SCAN single point with band energies, 2 runs (6 atoms, 360 k-points): 14 s (bands at 71 k-points) and 20 s (bands at 195 k-points) on 4 vCPUs (AMD EPYC).", "r²SCAN single point with band energies, 3 runs (6 atoms, 360 k-points): from 13 s (bands at 320 k-points) to 15 s (bands at 430 k-points) on 16 vCPUs (AMD EPYC), summing to 43 s.", "BoltzTraP2, band interpolation and Boltzmann transport, 3 runs (6 atoms, 6 bands): from 5 s (195 irreducible k-points) to 8 s (71 irreducible k-points) on 4 vCPUs (Intel Xeon), summing to 20 s.", "Together these used 15 vCPU-minutes."]}}